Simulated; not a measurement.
{"formula": "Y2IrPd3Ge4", "space_group": "P-4m2", "property": "Bader charges", "method": {"name": "r²SCAN, with Bader's analysis of the density", "program": "our DFT code", "known_error": "In our tests on over 100 crystals, our DFT code's and VASP's mean charges of an element differed by 0.01 e in the median, and by about 0.3 e at most, in perchlorates, where our DFT code's match a calculation with all the electrons."}, "notes": ["Sites are numbered by element in the order of the structure's list, and are given only where an element's atoms differ by 0.05 e or more.", "A Bader charge is not an oxidation state: in a salt it's usually smaller, and in an alloy it also counts how the atoms share the space.", "Our own script averages the atoms' charges, and gives any maximum of the density on a bond between two like atoms of a non-metal or metalloid to those atoms.", "Electrons between the atoms, as in an electride, count as an atom's unless the density has a maximum there.", "The values leave out spin–orbit coupling."], "structure": {"cell": {"a": 4.113, "c": 10.659}, "sites": [["Y", "2g", 0, 0.5, 0.2449], ["Ir", "1a", 0, 0, 0], ["Pd", "1b", 0.5, 0.5, 0], ["Pd", "2g", 0, 0.5, 0.6393], ["Ge", "1c", 0.5, 0.5, 0.5], ["Ge", "1d", 0, 0, 0.5], ["Ge", "2g", 0, 0.5, 0.8664]], "relaxed_in": "r²SCAN", "starting_structure": "a calculated one from the Alexandria database"}, "values": {"mean_charges_e": {"Y": 1.79, "Ir": -1.01, "Pd": -0.86, "Ge": 0.0}, "charges_of_unlike_sites_e": {"Pd1": -0.53, "Pd2": -1.02}, "mean_basin_volumes_Å3": {"Y": 15.7, "Ir": 21.8, "Pd": 20.0, "Ge": 16.8}}, "ground_state": {"method": "r²SCAN", "program": "our DFT code", "energy_above_hull_meV_per_atom": 46, "magnetic_order": "none"}, "notes_on_the_results": {"notes": ["The remaining notes are on the crystal's structure and ground state.", "Another structure of this formula, one built by analogy with a form of La₂IrPd₃Ge₄, in space group P4mm, lies 18 meV per atom below the crystal."]}, "run_times": {"this_property": ["Our DFT code, r²SCAN single point with Bader charges (10 atoms, 486 k-points): 75 s on 4 vCPUs (Intel Xeon)."]}}